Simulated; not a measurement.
{"formula": "Ta3W", "space_group": "P4/mmm", "property": "relaxed structure and formation energy", "method": {"name": "r²SCAN", "program": "dft", "known_error": "On alloys and other crystals with few anions or none in our tests, it missed measured formation enthalpies by 0.05 eV per atom and volumes by 1.5% on average. Its competing phases and elements may have used one too. Put on one zero, their energies agreed within 0.13 meV per atom in nine of ten, but about one magnetic run in fifty ended in another state."}, "notes": ["A learned potential took the relaxation's first steps, and DFT finished it. No distortion of lower symmetry was looked for, except any that an order of spins or orbitals brings, so the crystal may be unstable against one.", "The values with spin–orbit coupling rest on a further run, with no atom moved. All the others leave it out.", "The hull is built from a list of measured and predicted phases of these elements, in the same method. Most of those were relaxed by a learned potential and then loosely by DFT, which in a few left the potential's cell as it was.", "In our tests the cohesive energies of 22 transition metals missed by 0.4 eV per atom on average, and a compound carries its elements' errors in proportion.", "The states at the Fermi level are averaged over about 0.1 eV.", "A label such as Ta1 counts that element's sites, in the structure's order.", "The formation energy is relative to bcc Ta and bcc W."], "values": {"formation_energy_eV_per_atom": -0.036, "energy_above_hull_meV_per_atom": 28, "cohesive_energy_eV_per_atom": 7.99, "band_gap_eV": 0.0, "states_at_fermi_level_per_eV_per_atom": 0.99, "unenhanced_sommerfeld_coefficient_mJ_per_K2_per_mol_of_atoms": 2.34, "density_g_per_cm3": 17.35, "volume_Å3_per_atom": 17.39, "magnetic_order": "none", "formation_energy_with_spin_orbit_eV_per_atom": -0.034, "band_gap_with_spin_orbit_eV": 0.0, "states_at_fermi_level_with_spin_orbit_per_eV_per_atom": 1.03, "dimensions_of_bonding": 3, "is_polar": false, "nearest_neighbours_Å": {"Ta–Ta": 2.83, "Ta–W": 2.83}, "neighbours": {"Ta1": "10 Ta (8 at 2.83 and 2 at 3.27 Å) and 4 W at 3.26 Å", "Ta2": "10 Ta (4 at 2.83, 4 at 3.26 and 2 at 3.27 Å) and 4 W at 2.83 Å", "W": "12 Ta (8 at 2.83 and 4 at 3.26 Å) and 2 W at 3.27 Å"}, "lowest_mixture_of_other_formulas": [{"formula": "Ta4W", "space_group": "I4/m", "share_of_atoms": 0.625, "formation_energy_eV_per_atom": -0.052, "structure_is_from": "Alexandria"}, {"formula": "Ta2W", "space_group": "I4/mmm", "share_of_atoms": 0.375, "formation_energy_eV_per_atom": -0.079, "structure_is_from": "Alexandria"}], "energy_above_that_mixture_meV_per_atom": 26}, "structure": {"cell": {"a": 4.615, "c": 3.265}, "sites": [["Ta", "1a", 0, 0, 0], ["Ta", "2e", 0, 0.5, 0.5], ["W", "1c", 0.5, 0.5, 0]], "relaxed_in": "r²SCAN", "before_relaxation": {"source": "a calculated one from the Alexandria database", "space_group": "P4/mmm", "cell": {"a": 4.624, "c": 3.291}, "sites": [["Ta", "1a", 0, 0, 0], ["Ta", "2e", 0, 0.5, 0.5], ["W", "1c", 0.5, 0.5, 0]]}}, "notes_on_the_results": {"notes": ["The crystal lies 28 meV per atom above another structure of this formula, one from Alexandria in space group Immm. That structure has a formation energy of −0.064 eV per atom and 17.4 Å³ per atom, and is listed with 4 atoms in its primitive cell. On its own mesh of k-points, that structure's gap is zero in r²SCAN.", "No lower state came from starting with parallel or opposed spins."]}, "run_times": {"relaxation_and_ground_state": ["The learned potential PET-MAD, first guess at the structure, which DFT may not use (4 atoms): 11 s on 4 vCPUs (Intel Xeon).", "r²SCAN single point, 16 runs: from 5 s (4 atoms, 175 k-points, spin-polarised) to 21 s (8 atoms, 224 k-points, spin-polarised, light settings) on 4 vCPUs (AMD EPYC), summing to 2.5 min.", "r²SCAN relaxation (4 atoms, 512 k-points, 4 steps): 8 s on 4 vCPUs (AMD EPYC).", "r²SCAN relaxation (4 atoms, 2,800 k-points, 5 steps): 6 s on 16 vCPUs (AMD EPYC).", "r²SCAN single point with band energies (4 atoms, 576 k-points, bands at 282 k-points): 8 s on 4 vCPUs (AMD EPYC).", "r²SCAN single point with density of states (4 atoms, 2,000 k-points): 11 s on 4 vCPUs (AMD EPYC).", "r²SCAN+SOC single point with density of states (4 atoms, 2,000 k-points): 15 s on 16 vCPUs (AMD EPYC).", "Together these used 18 vCPU-minutes."]}}